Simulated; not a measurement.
{"formula": "MgNi3As2", "space_group": "C2/m", "property": "orbital make-up of the electronic states", "method": {"name": "r²SCAN, with Löwdin's projections of the states", "program": "our DFT code", "known_error": "In our tests on 61 crystals, our DFT code and VASP agreed within 0.05 eV on a centre and 1 point on a share nine times in ten, but another choice of orbitals often changes a share by 10 to 60% of itself, and typically moves a centre by 0.1 eV, or by 0.3 for an early metal's d and 0.7 for a metal's p."}, "notes": ["Our DFT code projects the states on free atoms' orbitals, made orthogonal by Löwdin's method, and our own script averages over energy, so counts and shares are approximate.", "A shell's centre is the mean energy of the middle 80% of its filled states, over all its element's atoms, and its marks are the means around their 10% and 90% points. Its count includes its share of the bonds, so a formally empty shell has one too.", "Energies are from the Fermi level, and states are counted down to −12 eV, or −17 for As 4s and As 4p. A shell may have gaps between its marks, so its centre is a mean and needn't be a level. Weight in a distant band can pull a mark far out, and the centre too.", "Densities of states are of both spins, and are converged to about 5%, except beside narrow peaks and in dips. Those at the Fermi level are averaged over about 0.1 eV, so beside a steep edge they take in its tail.", "The rest of the states lies in shells that aren't named, such as most elements' outer s, or in no orbital, as between the atoms. Most metals' empty p shells aren't projected on, so their neighbours' counts and shares take in part of that weight."], "structure": {"cell": {"a": 15.459, "b": 3.658, "c": 9.234, "beta": 106.25}, "sites": [["Mg", "2a", 0, 0, 0], ["Mg", "4i", 0.1599, 0, 0.7056], ["Ni", "2d", 0, 0.5, 0.5], ["Ni", "4i", 0.0445, 0, 0.3232], ["Ni", "4i", 0.2197, 0, 0.3887], ["Ni", "4i", 0.3174, 0, 0.0338], ["Ni", "4i", 0.3885, 0, 0.81], ["As", "4i", 0.1951, 0, 0.1332], ["As", "4i", 0.3615, 0, 0.5417], ["As", "4i", 0.456, 0, 0.2162]], "relaxed_in": "r²SCAN", "starting_structure": "a calculated one from the Alexandria database"}, "values": {"filled_shells": {"Ni 3d": {"electrons_per_atom": 8.9, "centre_eV": -2.18, "lower_mark_eV": -4.1, "upper_mark_eV": -0.9}, "As 4s": {"electrons_per_atom": 1.7, "centre_eV": -12.36, "lower_mark_eV": -13.6, "upper_mark_eV": -7.4}, "As 4p": {"electrons_per_atom": 4.1, "centre_eV": -4.8, "lower_mark_eV": -7.0, "upper_mark_eV": -1.4}}, "states_at_the_fermi_level_per_eV_per_atom": 0.45, "mean_states_per_eV_per_atom_in_ranges_from_the_fermi_level": {"−1.5 to 0 eV": 0.9, "−0.3 to 0 eV": 0.54, "0 to 0.3 eV": 0.37, "0 to 1.5 eV": 0.36}, "shares_at_the_fermi_level_percent": {"Ni 3d": 65, "As 4p": 25, "As 4s": 3, "the rest": 7}, "states_at_the_fermi_level_per_eV_per_atom_of_its_element": {"Ni 3d": 0.59, "As 4s": 0.035, "As 4p": 0.34}}, "ground_state": {"method": "r²SCAN", "program": "our DFT code", "energy_above_hull_meV_per_atom": 12, "magnetic_order": "none"}, "notes_on_the_results": {"notes": ["Within 1.5 eV of the Fermi level the density of states, per eV and atom and averaged over about 0.1 eV, is highest (2.19) at the lower end of that range. Within 1.5 eV of the Fermi level it is lowest (0.29) at +0.85 eV."]}, "run_times": {"this_property": ["Our DFT code, r²SCAN single point with density of states (18 atoms, 400 k-points, 2,888-point k-mesh for the density of states): 7.1 min on 16 vCPUs (Intel Xeon)."]}}